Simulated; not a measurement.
{"formula": "AuZrF6", "space_group": "P-1", "property": "orbital make-up of the electronic states", "method": {"name": "r²SCAN+rVV10, with Löwdin's projections of the states", "program": "our DFT code", "known_error": "In our tests on 61 crystals, our DFT code and VASP agreed within 0.05 eV on a centre and 1 point on a share nine times in ten, but another choice of orbitals often changes a share by 10 to 60% of itself, and typically moves a centre by 0.1 eV, or by 0.3 for an early metal's d and 0.7 for a metal's p."}, "notes": ["Our DFT code projects the states on free atoms' orbitals, made orthogonal by Löwdin's method, and our own script averages over energy, so counts and shares are approximate.", "A shell's centre is the mean energy of the middle 80% of its filled states, over all its element's atoms, and its marks are the means around their 10% and 90% points. Its count includes its share of the bonds, so a formally empty shell has one too.", "What a shell has below the lowest energy that is counted, as in the 2s bands of N, O and F, is left out, so its count can be short.", "Energies are from the valence-band top, and states are counted down to −12 eV. A shell may have gaps between its marks, so its centre is a mean and needn't be a level. Weight in a distant band can pull a mark far out, and the centre too.", "The shares of the highest filled and the lowest empty state are means over any states that are degenerate with them. Those within 0.3 eV can differ, since a flatter band nearby can outweigh that state.", "The rest of the states lies in shells that aren't named, such as most elements' outer s, or in no orbital, as between the atoms. Most metals' empty p shells aren't projected on, so their neighbours' counts and shares take in part of that weight.", "These states are calculated without spin–orbit coupling, which would split Au 5d.", "The remaining notes are on the crystal's structure and ground state.", "Without a U, the gap in r²SCAN+rVV10 of a compound with moments on an open d shell can be several times too narrow.", "With spin–orbit coupling a gap in r²SCAN+rVV10 is usually too narrow, so it needn't be nearer the real one than the gap without.", "r²SCAN+rVV10 can choose the wrong magnetic order, or give one to a crystal that really has none."], "caution": "The crystal's structure or ground state is in some doubt; see the notes after the results.", "structure": {"cell": {"a": 4.904, "b": 5.193, "c": 5.762, "alpha": 86.44, "beta": 69.09, "gamma": 60.68}, "sites": [["Au", "1a", 0, 0, 0], ["Zr", "1g", 0, 0.5, 0.5], ["F", "2i", 0.1185, 0.1524, 0.2634], ["F", "2i", 0.2139, 0.2046, 0.7209], ["F", "2i", 0.4286, 0.4757, 0.2849]], "relaxed_in": "r²SCAN+rVV10", "starting_structure": "a calculated one from the Alexandria database"}, "values": {"filled_shells": {"Au 5d": {"electrons_per_atom": 9.1, "centre_eV": -1.94, "lower_mark_eV": -5.3, "upper_mark_eV": -0.4}, "Zr 4d": {"electrons_per_atom": 1.5, "centre_eV": -4.43, "lower_mark_eV": -6.0, "upper_mark_eV": -2.3}, "F 2p": {"electrons_per_atom": 5.6, "centre_eV": -3.62, "lower_mark_eV": -5.5, "upper_mark_eV": -2.0}}, "shares_within_0.3_eV_of_the_valence_band_top_percent": {"Au 5d": 56, "F 2p": 38, "Zr 4d": 2, "the rest": 4}, "shares_within_0.3_eV_of_the_conduction_band_bottom_percent": {"Au 5d": 67, "F 2p": 26, "Zr 4d": 3, "the rest": 4}, "shares_of_the_highest_filled_state_percent": {"Au 5d": 56, "F 2p": 39, "Zr 4d": 1, "the rest": 4}, "shares_of_the_lowest_empty_state_percent": {"Au 5d": 67, "F 2p": 25, "Zr 4d": 4, "the rest": 4}}, "ground_state": {"method": "r²SCAN+rVV10", "program": "our DFT code", "energy_above_hull_meV_per_atom": 143, "magnetic_order": "antiferromagnetic"}, "notes_on_the_results": {"notes": ["The remaining notes are on the crystal's structure and ground state.", "Learned potentials relaxed some other structures of this formula and put them higher, and DFT didn't calculate them, so one may still be lower."]}, "run_times": {"this_property": ["Our DFT code, r²SCAN+rVV10 single point with density of states (16 atoms, 75 k-points, 924-point k-mesh for the density of states, spin-polarised): 89 s on 16 vCPUs (AMD EPYC)."]}}